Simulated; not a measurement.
{"formula": "GdIBr", "space_group": "Pm", "property": "band gap", "method": {"name": "HSE06, without phonons or spin–orbit coupling, but for the values that name the coupling", "program": "dft", "known_error": "In our tests on 150 semiconductors to which it gave 1 to 4 eV, HSE06 missed the measured gap by 0.3 eV on average, and was up to about 1 eV too narrow in ionic ones."}, "notes": ["Whether the gap is direct is judged in the zone of the magnetic cell, which is twice as large as the crystal's primitive cell and folds its bands.", "That is with the moments along c, and is only an estimate, since a magnet's band edges may be other states in the two methods.", "The remaining notes are on the crystal's structure and ground state.", "r²SCAN+rVV10 can choose the wrong magnetic order, or give one to a crystal that really has none."], "values": {"band_gap_eV": 1.12, "gap_type": "direct", "least_direct_gap_eV": 1.12, "band_gap_with_spin_orbit_eV": 1.1}, "structure": {"cell": {"a": 7.055, "b": 3.988, "c": 7.286, "beta": 91.83}, "sites": [["Gd", "1a", 0, 0, 0], ["Gd", "1b", 0.4154, 0.5, 0.0054], ["I", "1a", 0.3076, 0, 0.3145], ["I", "1b", 0.7943, 0.5, 0.2549], ["Br", "1a", 0.6234, 0, 0.7892], ["Br", "1b", 0.1019, 0.5, 0.7237]], "relaxed_in": "r²SCAN+rVV10", "starting_structure": "a calculated one from the Alexandria database"}, "ground_state": {"method": "r²SCAN+rVV10", "program": "dft", "energy_above_hull_meV_per_atom": 53, "band_gap_eV": 0.8, "band_gap_with_spin_orbit_eV": 0.78, "magnetic_order": "antiferromagnetic"}, "notes_on_the_results": {"notes": ["The gap with spin–orbit coupling is HSE06's, less the 0.02 eV that the coupling takes from the gap in r²SCAN+rVV10 on this structure.", "The remaining notes are on the crystal's structure and ground state.", "The crystal's relaxation began in space group P3m1 with 3 atoms in the primitive cell, and didn't keep that symmetry."]}, "run_times": {"this_property": ["HSE06 single point with band energies (12 atoms, 24 k-points, bands at 6 k-points, spin-polarised): 2.4 min on 16 vCPUs (Intel Xeon).", "PBEsol+U single point (12 atoms, 6 k-points, spin-polarised): 15 s on 4 vCPUs (Intel Xeon).", "HSE06 single point (12 atoms, 24 k-points, spin-polarised): 85 s on 16 vCPUs (Intel Xeon).", "Together these used 61 vCPU-minutes."]}}